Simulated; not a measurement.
{"formula": "Sr3SnTe4", "space_group": "P4/mmm", "property": "infrared spectrum", "method": {"name": "r²SCAN+rVV10, from the harmonic vibrations at Γ and the Born charges, with the response to a field in r²SCAN", "program": "dft", "known_error": "In our tests of r²SCAN on 200 measured infrared and Raman lines of 41 crystals, half of the frequencies were within 1.6% and nine in ten within 7%, soft ones worst, but no intensity was compared with a measurement."}, "notes": ["By symmetry, the optical modes are 2A1g + 2Eg, seen in Raman spectra alone; and 5A2u + 5Eu, seen in infrared spectra alone.", "Only a few kinds of bond are examined in naming a mode's motion, so it may also stretch others.", "The lines are at their harmonic, transverse frequencies, and a negative one is imaginary. Stability away from Γ wasn't calculated. Intensities are areas, averaged over directions and for a mole of the formula as it's written. A relative one has the largest as 100, and is null where symmetry forbids the line. Brackets give the direction of the field that is absorbed. Only the main shares of the kinetic energy are given.", "The values leave out spin–orbit coupling.", "The remaining notes are on the crystal's structure and ground state.", "Without spin–orbit coupling, a narrow gap in r²SCAN+rVV10 of a compound of Sb, Te, Hg or Tl can be too wide as well as too narrow.", "With spin–orbit coupling a gap in r²SCAN+rVV10 is usually too narrow, so it needn't be nearer the real one than the gap without."], "caution": "Some of these results are doubtful; see the notes after them.", "values": {"infrared_active_lines": 10, "strongest_line_cm-1": null, "as_calculated_for_the_unstable_structure": {"strongest_line_cm-1": null, "its_intensity_km_per_mol": null, "total_intensity_km_per_mol": 2501, "highest_polar_longitudinal_frequency_cm-1": 164, "lines": [{"frequency_cm-1": -66, "symmetry": "Eu (⊥ c)", "relative_intensity": 100, "raman_active": false, "kinetic_energy": "Sn 52%, Te 48%"}, {"frequency_cm-1": 33, "symmetry": "Eu (⊥ c)", "relative_intensity": 0, "raman_active": false, "kinetic_energy": "Te 54%, Sn 32%"}, {"frequency_cm-1": 34, "symmetry": "Eg", "relative_intensity": null, "raman_active": true, "kinetic_energy": "Te 59%, Sr 41%"}, {"frequency_cm-1": 45, "symmetry": "Eu (⊥ c)", "relative_intensity": 0, "raman_active": false, "kinetic_energy": "Te 60%, Sr 38%"}, {"frequency_cm-1": 60, "symmetry": "A2u (∥ c)", "relative_intensity": 13, "raman_active": false, "kinetic_energy": "Sn 68%, Te 25%"}, {"frequency_cm-1": 71, "symmetry": "A2u (∥ c)", "relative_intensity": 7, "raman_active": false, "kinetic_energy": "Te 74%, Sr 24%"}, {"frequency_cm-1": 93, "symmetry": "A1g", "relative_intensity": null, "raman_active": true, "kinetic_energy": "Te 85%, Sr 15%"}, {"frequency_cm-1": 102, "symmetry": "A2u (∥ c)", "relative_intensity": 9, "raman_active": false, "kinetic_energy": "Te 51%, Sr 48%", "motion": "stretches Sr–Te"}, {"frequency_cm-1": 120, "symmetry": "A2u (∥ c)", "relative_intensity": 5, "raman_active": false, "kinetic_energy": "Te 45%, Sr 40%, Sn 15%"}, {"frequency_cm-1": 129, "symmetry": "A1g", "relative_intensity": null, "raman_active": true, "kinetic_energy": "Sr 85%, Te 15%", "motion": "stretches Sr–Te"}, {"frequency_cm-1": 133, "symmetry": "Eu (⊥ c)", "relative_intensity": 40, "raman_active": false, "kinetic_energy": "Sr 59%, Te 41%", "motion": "stretches Sr–Te"}, {"frequency_cm-1": 134, "symmetry": "Eg", "relative_intensity": null, "raman_active": true, "kinetic_energy": "Sr 59%, Te 41%", "motion": "stretches Sr–Te"}, {"frequency_cm-1": 135, "symmetry": "Eu (⊥ c)", "relative_intensity": 4, "raman_active": false, "kinetic_energy": "Sr 60%, Te 40%", "motion": "stretches Sr–Te"}, {"frequency_cm-1": 140, "symmetry": "A2u (∥ c)", "relative_intensity": 8, "raman_active": false, "kinetic_energy": "Sr 51%, Te 47%", "motion": "stretches Sr–Te"}]}}, "structure": {"cell": {"a": 4.657, "c": 13.226}, "sites": [["Sr", "1a", 0, 0, 0], ["Sr", "2h", 0.5, 0.5, 0.2523], ["Sn", "1b", 0, 0, 0.5], ["Te", "1c", 0.5, 0.5, 0], ["Te", "1d", 0.5, 0.5, 0.5], ["Te", "2g", 0, 0, 0.2547]], "relaxed_in": "r²SCAN+rVV10", "starting_structure": "a calculated one, made by putting other elements into a structure from the Materials Project or the Crystallography Open Database and relaxing it with the learned potential PET-OMat"}, "ground_state": {"method": "r²SCAN+rVV10", "program": "dft", "energy_above_hull_meV_per_atom": 24, "magnetic_order": "none"}, "notes_on_the_results": {"notes": ["The mode at 66i cm⁻¹ would give the strongest line if its frequency were real. No line or strength counts as a value, since the structure is unstable.", "The Born charges, as means over directions and each element's atoms, are 2.30 for Sr, 5.66 for Sn and −3.14 for Te. A line's dipole needn't follow from the mean Born charges, since their principal values run from 3.79 to 6.60 for Sn and from −6.51 to −1.70 for Te.", "An imaginary frequency means that in r²SCAN+rVV10 the crystal would distort along that vibration. Moving the atoms along the vibration at 66i cm⁻¹ would lower the space group to Amm2 or Pmm2, or further, depending on how its components are combined."]}, "run_times": {"this_property": ["r²SCAN+rVV10 finite-difference Γ-point phonons with their ground state (8 atoms, 100 k-points): 40 s on 16 vCPUs (AMD EPYC).", "r²SCAN DFPT permittivity and Born charges with their ground state (8 atoms, 100 k-points, 363-point k-mesh for the density and further k-points of its own for the field's response): 74 s on 16 vCPUs (AMD EPYC).", "Together these used 30 vCPU-minutes."]}}